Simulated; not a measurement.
{"formula": "SmCo2In", "space_group": "Pmma", "property": "vacancy", "of": {"defect": "In vacancy", "charge": 0}, "method": {"name": "r²SCAN supercell, relaxed in a fixed cell", "program": "our DFT code", "known_error": "In 25 pure metals the vacancy's energy was 0.3 eV from the measured one on average and up to 1.1 eV off; no alloy or metallic compound was checked, and of magnetic compounds only two oxides, whose O vacancies were 0.3 and 0.9 eV too high."}, "notes": ["It is in an antiferromagnetic supercell of 64 atoms that repeats every 9.5 Å.", "The 4f electrons of Sm are held in the core, so their moments are left out, and their number can't change beside a vacancy.", "In the compound the chemical potential of In is at most its element's, and wherever it is lower, the vacancy costs less by as much.", "The remaining notes are on the crystal's structure and ground state.", "Sm is calculated as trivalent, with its 4f electrons held in the core, so their moment and levels are left out. Its PAW file is pslibrary's, regenerated with an added f projector that was set by agreement with VASP.", "r²SCAN puts the magnetic metals Cr, Fe and Co too low in energy beside many of their compounds, so one that has been made can seem unstable, most of all where that element is among its competing phases.", "r²SCAN can give a metal moments that are too large, or that the real one lacks, and can choose the wrong order."], "caution": "The crystal's structure or ground state is in some doubt; see the notes after the results.", "structure": {"cell": {"a": 5.05, "b": 4.01, "c": 7.398}, "sites": [["Sm", "2e", 0.25, 0, 0.2942], ["Co", "2b", 0, 0.5, 0], ["Co", "2e", 0.25, 0, 0.9221], ["In", "2f", 0.25, 0.5, 0.656]], "relaxed_in": "r²SCAN", "starting_structure": "a calculated one from the Materials Project"}, "values": {"formation_energy_with_its_atom_put_in_its_element_eV": 1.62, "the_same_with_no_atom_moved_eV": 1.85, "element_as": "tetragonal In (space group I4/mmm)", "change_of_net_moment_without_4f_moments_muB": 0.5}, "ground_state": {"method": "r²SCAN", "program": "our DFT code", "energy_above_hull_meV_per_atom": 43, "magnetic_order_without_4f_moments": "antiferromagnetic", "kind_of_order_is_decided_in_this_method": false}, "notes_on_the_results": {"notes": ["Relaxing moves the nearest atoms: 4 Co by 0.02 Å outwards on average; 6 Sm by 0.12 Å inwards on average.", "A learned potential (PET-OMat) gave DFT its first guess, and found no other low minimum by pushing the atoms around this vacancy.", "The remaining notes are on the crystal's structure and ground state.", "The magnetic order is undecided, since the lowest states are too close to rank with confidence."]}, "run_times": {"this_property": ["The learned potential PET-OMat, relaxations of a supercell with a vacancy (63 atoms, 1 defect position): 30 s on 16 vCPUs (AMD EPYC).", "Our DFT code, r²SCAN relaxation in a fixed cell, 2 runs (18 k-points, spin-polarised, 4 steps): 2.1 min (64 atoms) and 2.6 min (63 atoms) on 16 vCPUs.", "Our DFT code, r²SCAN single point, 3 runs (spin-polarised): from 29 s (16 atoms, 480 k-points) to 6.9 min (63 atoms, 120 k-points) on 16 vCPUs (AMD EPYC), summing to 9.4 min.", "Our DFT code, r²SCAN single point (16 atoms, 72 k-points, spin-polarised): 32 s on 4 vCPUs (AMD EPYC).", "Together these used 3.9 vCPU-hours.", "Its runs, timed or not, include those on the perfect crystal, but not any shared ones behind its element's energy."]}}